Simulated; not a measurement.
{"formula": "La2Zn2Sn3", "space_group": "Cmcm", "property": "orbital make-up of the electronic states", "method": {"name": "r²SCAN, with Löwdin's projections of the states", "program": "our DFT code", "known_error": "In our tests on 61 crystals, our DFT code and VASP agreed within 0.05 eV on a centre and 1 point on a share nine times in ten, but another choice of orbitals often changes a share by 10 to 60% of itself, and typically moves a centre by 0.1 eV, or by 0.3 for an early metal's d and 0.7 for a metal's p."}, "notes": ["Our DFT code projects the states on free atoms' orbitals, made orthogonal by Löwdin's method, and our own script averages over energy, so counts and shares are approximate.", "A shell's centre is the mean energy of the middle 80% of its filled states, over all its element's atoms, and its marks are the means around their 10% and 90% points. Its count includes its share of the bonds, so a formally empty shell has one too.", "In our tests against measurement (in arXiv:1505.05245 and arXiv:2007.11150), r²SCAN put the d states of Zn and Cd 1.6 to 3.2 eV too high.", "Energies are from the Fermi level, and states are counted down to −12 eV, or −17 for La 5d, Zn 3d, Sn 5s and Sn 5p. A shell may have gaps between its marks, so its centre is a mean and needn't be a level. Weight in a distant band can pull a mark far out, and the centre too.", "Densities of states are of both spins, and are converged to about 5%, except beside narrow peaks and in dips. Those at the Fermi level are averaged over about 0.1 eV, so beside a steep edge they take in its tail.", "The rest of the states lies in shells that aren't named, such as most elements' outer s, or in no orbital, as between the atoms. Most metals' empty p shells aren't projected on, so their neighbours' counts and shares take in part of that weight.", "The d shell of La is wide enough to take in part of the neighbours' states, so its weight in the filled states and at the Fermi level can be too high.", "The f shell of La is empty in the free atom, so its count is mixed in from other states, and its weight in the filled states and at the Fermi level depends much on the projection.", "These states are calculated without spin–orbit coupling, which would split Sn 5p."], "values": {"filled_shells": {"La 5d": {"electrons_per_atom": 2.3, "centre_eV": -2.36, "lower_mark_eV": -7.1, "upper_mark_eV": -0.5}, "La 4f": {"electrons_per_atom": 0.2, "centre_eV": -1.46, "lower_mark_eV": -4.7, "upper_mark_eV": -0.2}, "Zn 3d": {"electrons_per_atom": 10.0, "centre_eV": -7.9, "lower_mark_eV": -8.2, "upper_mark_eV": -7.6}, "Sn 5s": {"electrons_per_atom": 1.5, "centre_eV": -7.6, "lower_mark_eV": -9.3, "upper_mark_eV": -3.6}, "Sn 5p": {"electrons_per_atom": 3.1, "centre_eV": -2.6, "lower_mark_eV": -6.0, "upper_mark_eV": -0.9}}, "states_at_the_fermi_level_per_eV_per_atom": 0.22, "mean_states_per_eV_per_atom_in_ranges_from_the_fermi_level": {"−1.5 to 0 eV": 0.41, "−0.3 to 0 eV": 0.26, "0 to 0.3 eV": 0.29, "0 to 1.5 eV": 0.65}, "shares_at_the_fermi_level_percent": {"La 5d": 38, "Sn 5p": 34, "La 4f": 9, "Sn 5s": 4, "Zn 3d": 1, "the rest": 15}, "states_at_the_fermi_level_per_eV_per_atom_of_its_element": {"La 5d": 0.3, "La 4f": 0.071, "Zn 3d": 0.005, "Sn 5s": 0.02, "Sn 5p": 0.18}}, "structure": {"cell": {"a": 4.702, "b": 21.54, "c": 7.18}, "sites": [["La", "4c", 0, 0.0348, 0.25], ["La", "4c", 0, 0.836, 0.25], ["Zn", "8f", 0, 0.3061, 0.5484], ["Sn", "4c", 0, 0.2119, 0.25], ["Sn", "8f", 0, 0.4277, 0.049]], "relaxed_in": "r²SCAN", "starting_structure": "a calculated one from the Alexandria database"}, "ground_state": {"method": "r²SCAN", "program": "our DFT code", "energy_above_hull_meV_per_atom": 66, "magnetic_order": "none"}, "notes_on_the_results": {"notes": ["Within 1.5 eV of the Fermi level the density of states, per eV and atom and averaged over about 0.1 eV, is highest (1.50) at the upper end of that range. Within 1.5 eV of the Fermi level it is lowest (0.22) at −0.05 eV."]}, "run_times": {"this_property": ["Our DFT code, r²SCAN single point with density of states (14 atoms, 320 k-points, 1,764-point k-mesh for the density of states): 2.5 min on 16 vCPUs (Intel Xeon)."]}}